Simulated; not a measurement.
{"formula": "LuCmV2O8", "space_group": "I-4m2", "property": "band gap", "method": {"name": "HSE06, without phonons or spin–orbit coupling, but for the values that name the coupling", "program": "dft", "known_error": "We have no test on such magnets, and in our tests on four magnetic dioxides of actinides HSE06 missed the measured gap by 0.3 eV on average."}, "notes": ["That is with the moments along c, and is only an estimate, since a magnet's band edges may be other states in the two methods.", "The remaining notes are on the crystal's structure and ground state.", "Nearly all the compounds of Cm from which the hull is built are copies of like elements' compounds, so a missing competing phase is likelier than usual.", "r²SCAN can choose the wrong magnetic order, or give one to a crystal that really has none."], "caution": "The crystal's structure or ground state is in some doubt; see the notes after the results.", "values": {"band_gap_eV": 3.98, "gap_type": "direct", "valence_top_at": "Γ", "conduction_bottom_at": "Γ", "least_direct_gap_eV": 3.98, "band_gap_with_spin_orbit_eV": 3.21}, "structure": {"cell": {"a": 7.163, "c": 6.307}, "sites": [["Lu", "2a", 0, 0, 0], ["Cm", "2c", 0, 0.5, 0.25], ["V", "2b", 0, 0, 0.5], ["V", "2d", 0, 0.5, 0.75], ["O", "8i", 0.1798, 0, 0.6773], ["O", "8i", 0.312, 0, 0.0822]], "relaxed_in": "r²SCAN", "starting_structure": "a guess, made by putting other elements into another crystal's structure, with its cell estimated from like compounds, by learned potentials and a fit to DFT's volumes"}, "ground_state": {"method": "r²SCAN", "program": "dft", "energy_above_hull_meV_per_atom": 12, "band_gap_eV": 2.37, "band_gap_with_spin_orbit_eV": 1.6, "magnetic_order": "ferromagnetic", "kind_of_order_is_decided_in_this_method": false}, "notes_on_the_results": {"notes": ["Both edges belong to the majority spin.", "The gap with spin–orbit coupling is HSE06's, less the 0.77 eV that the coupling takes from the gap in r²SCAN on this structure.", "The remaining notes are on the crystal's structure and ground state.", "The magnetic order is undecided, since the lowest states are too close to rank with confidence.", "The gap depends on the order: in r²SCAN and on the same k-points, another state, with opposed spins and no net moment, has a gap that is 0.11 eV wider."]}, "run_times": {"this_property": ["HSE06 single point with band energies (12 atoms, 45 k-points, bands at 4 k-points, spin-polarised): 5.4 min on 16 vCPUs (AMD EPYC)."]}}